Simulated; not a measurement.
{"formula": "Fr2NpCl6", "space_group": "Fm-3m", "property": "magnetic ordering temperature, exchange couplings and magnons", "method": {"name": "r²SCAN+U (U = 1 eV on Np) fit to collinear orders' energies, with a classical Monte Carlo", "program": "The DFT code and UppASD 6.0.2", "known_error": "Our tests had too few crystals with such spins to give its error."}, "notes": ["These values belong to the calculated collinear order, which may well not be the real one, and another order would have others.", "The couplings are from the energies of collinear orders, with the relaxed crystal held. 8 runs were made, in cells of up to 36 atoms. The k-meshes have 9 to 27 points.", "The Curie–Weiss temperature is much rougher than an ordering temperature, and can have the wrong sign where couplings compete.", "With the same couplings, quantum spins S would have mean-field and Curie–Weiss temperatures (S + 1)/S times as large as these classical ones.", "With a U the couplings and magnons may still be too strong. Classical spins order too low, which can hide that in the temperature.", "The remaining notes are on the crystal's structure and ground state.", "Nearly all the compounds of Fr from which the hull is built are copies of like elements' compounds, so a missing competing phase is likelier than usual.", "The ground state's moments on neptunium are the spins alone, without the orbital moments that spin–orbit coupling brings. The real moments on neptunium, and their order, may be quite different, or they may vanish.", "With spin–orbit coupling a gap in r²SCAN+U is usually too narrow, so it needn't be nearer the real one than the gap without.", "r²SCAN+U can choose the wrong magnetic order, or give one to a crystal that really has none."], "caution": "Some of these results are doubtful; see the notes after them.", "structure": {"cell": {"a": 10.842}, "sites": [["Fr", "8c", 0.25, 0.25, 0.25], ["Np", "4a", 0, 0, 0], ["Cl", "24e", 0.2411, 0, 0]], "relaxed_in": "r²SCAN+U (U = 1 eV on Np)", "starting_structure": "a guess, made by putting other elements into another crystal's structure, with its cell estimated from like compounds, by learned potentials and a fit to DFT's volumes"}, "values": {"curie_temperature_K": null}, "ground_state": {"method": "r²SCAN+U", "program": "dft", "energy_above_hull_meV_per_atom": 0, "magnetic_order": "ferromagnetic", "kind_of_order_is_decided_in_this_method": false}, "notes_on_the_results": {"notes": ["Because of the f moments of Np, none of the figures below is given as a value.", "They are fitted to E = −Σ J e·e over pairs of unit vectors, so a positive J favours parallel spins. There is 1 coupling, out to 7.7 Å, which takes in those of longer bonds. The fit misses the energies by 0.00 meV per spin, where those energies span 0.12 meV per spin. The spins are Np 3.0 μB, by the orders' net moments. Spin–orbit coupling is left out, and the functional describes the f moments of Np badly, so what follows may be far from the truth. One of the orders lies 0.12 meV per spin below the calculated order.", "The chief couplings in meV, each with the first atom's number of such neighbours: Np–Np −0.01 (12 at 7.67 Å).", "All of one atom's couplings add up to: Np −0.17 meV.", "Cooled in UppASD, the model ends in a spiral or canted state, 0.12 meV per spin below this order. In that state the Np–Np pairs at 7.67 Å that are parallel in this order have a mean cosine of −0.33.", "In a classical Monte Carlo (UppASD) the cooled state orders at 0.08 K, against 0.22 K in mean field. That state isn't the collinear order that was calculated. In one direction its order has next to no stiffness, since its layers or chains are hardly coupled or since couplings cancel, and a lone layer or chain of such spins never quite orders. So the Monte Carlo's figure is only an estimate: the temperature at which the order spreads across the finite sample that was simulated, or across one of its layers. Whether and where the real crystal orders would depend on its anisotropy and on quantum fluctuations, which are left out. The Curie–Weiss temperature is −0.67 K for these classical spins.", "The remaining notes are on the crystal's structure and ground state.", "The magnetic order is undecided, since the lowest states are too close to rank with confidence. The spins lie 7.7 Å or more apart and hardly couple, so they would be paramagnetic at all but the lowest temperatures.", "The gap depends on the order: in r²SCAN+U and on the same k-points, another state, with opposed spins and no net moment, has a gap that is 0.09 eV wider."]}, "run_times": {"this_property": ["r²SCAN+U single point, 4 runs (18 atoms, spin-polarised): from 29 s (25 k-points) to 63 s (3×3×3 k-mesh) on 4 vCPUs, summing to 3.1 min.", "r²SCAN+U single point, 4 runs (36 atoms, spin-polarised): from 56 s (18 k-points) to 1.7 min (9 k-points) on 16 vCPUs, summing to 5.0 min.", "UppASD, classical Heisenberg Monte Carlo temperature scan with the model's ground state (1 spin and 6 couplings per cell, supercells of some thousands of spins): 34 s on 16 vCPUs (AMD EPYC).", "Together these used 1.7 vCPU-hours."]}}